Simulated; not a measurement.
{"material": "amorphous Hf₂Pr₂O₇ on GaN", "family": "amorphous insulators on GaN and silicon carbide", "design": {"channel": "GaN", "host": "Pr", "guest": "Hf", "share": 0.5, "nitrogen": 0}, "what": "one cell of amorphous Hf₂Pr₂O₇", "formula": "Hf18Pr18O63", "method": "Quenched from the melt with the learned potential PET-MAD, which also gave the vibrations, and relaxed with its cell in r²SCAN (our DFT code). The gap with vibrations is from one snapshot, so its difference from the gap at rest is noisy. A gap is at Γ. It passes over one filled level for every 20 anions, and up to as many empty ones that are spread over fewer than ten atoms. The optical permittivity is from r²SCAN in VASP.", "check_against_measurements": {"summary": "Barriers for holes were compared with 18 photoemission values from three groups, mostly of simple oxides on GaN. A change of insulator within one group's values was 0.63 eV off, against 1.03 eV for predicting no change, but among the metal oxides alone it was hardly better than predicting no change. Barriers for electrons failed the same check (1.6 eV off, no better than no change), and oxynitrides, the interface's own dipole and the other properties are unchecked.", "properties": {"barrier for holes": {"bar": "missed, with an error in a change of 0.63 eV, where 0.5 was allowed and predicting no change gives 1.03", "least_change_taken_as_resolved": "0.65 eV"}}, "failed": {"barrier for electrons": "an error in a change of 1.63 eV, against a bar of 0.50 and 1.60 for predicting no change"}}, "known_limit": "Against 12 measured cases on GaN and SiC, ten of this method's conduction edges were within about 0.8 eV, as often high as low. MgO's was about 3 eV too low, and that of an oxide of Al and Ti 1.5 eV too high. So a change in the barrier for electrons between insulators was no better than predicting none. Where our DFT code holds a lanthanide's 4f shell in the core, it uses pslibrary's PAW files with an added f projector. That projector was set by agreement with VASP, so a repeat in VASP isn't wholly independent.", "caveats": ["The learned potential treated Pr as La. DFT has Pr with its 4f shell in the core, so the edges leave out any 4f levels.", "By our own rule, a cell is partly crystallised if its cations' strongest Bragg peak is over half a perfect crystal's. Glassy ones have 0.15 to 0.4 of it, and some lie between.", "The hybrid's gaps of these glasses can miss those of real films by about 2 eV either way. Silica's is 9.9 eV against a measured 8.9 (Afanas'ev and Stesmans, 2000), and MgO's barriers on GaN are 2.3 eV for holes and 0.1 for electrons, against a measured 1.2 and 2.8 (Supardan and colleagues, 2019)."], "quench_ps": 13.8, "partly_crystallised": false, "density_g_cm3": 7.687, "optical_permittivity_zz": 4.164, "gap_ev": {"r2scan": 3.869, "hse06": 4.861, "dielectric_dependent_pbe0": 5.523, "dielectric_dependent_pbe0_with_vibrations": 5.205}, "cations": {"Hf": {"anions_around": 5.833, "median_bond_angstrom": 2.079}, "Pr": {"anions_around": 7.056, "median_bond_angstrom": 2.477}}, "largest_force_left_ev_angstrom": 0.045, "structure_from_learned_potential": {"lattice_angstrom": [[11.385, 0.0, 0.0], [0.0, 11.385, 0.0], [0.0, 0.0, 11.385]], "sites_fractional": [["Pr", 0.1484, 0.1115, 0.7716], ["Pr", 0.5839, 0.758, 0.8124], ["O", 0.2841, 0.7069, 0.6694], ["Hf", 0.6863, 0.1304, 0.7852], ["Hf", 0.6587, 0.3999, 0.1688], ["O", 0.3448, 0.9859, 0.7988], ["Pr", 0.2414, 0.4064, 0.6259], ["Hf", 0.6463, 0.4536, 0.8929], ["O", 0.746, 0.2925, 0.8082], ["O", 0.0071, 0.2896, 0.8446], ["Pr", 0.7071, 0.7414, 0.1109], ["O", 0.4202, 0.4032, 0.5097], ["O", 0.4449, 0.1097, 0.39], ["Hf", 0.1889, 0.774, 0.5313], ["O", 0.005, 0.9415, 0.7768], ["O", 0.5411, 0.0178, 0.1831], ["O", 0.798, 0.7547, 0.5305], ["Pr", 0.8905, 0.2565, 0.0221], ["O", 0.9294, 0.1475, 0.384], ["O", 0.796, 0.3859, 0.2802], ["Hf", 0.9137, 0.8603, 0.6548], ["Pr", 0.5847, 0.3706, 0.6092], ["O", 0.8995, 0.7232, 0.004], ["O", 0.5516, 0.3237, 0.2896], ["O", 0.7827, 0.9386, 0.1432], ["O", 0.7923, 0.2664, 0.5714], ["O", 0.289, 0.6413, 0.4514], ["O", 0.3437, 0.1848, 0.0589], ["Hf", 0.0114, 0.6562, 0.1302], ["O", 0.0605, 0.8414, 0.1504], ["Pr", 0.4231, 0.0249, 0.6033], ["O", 0.5978, 0.6133, 0.9645], ["Hf", 0.1636, 0.1336, 0.1229], ["O", 0.5098, 0.3656, 0.8074], ["Hf", 0.2117, 0.8195, 0.2363], ["Pr", 0.4834, 0.6253, 0.3852], ["Pr", 0.7974, 0.593, 0.3581], ["Pr", 0.1387, 0.0825, 0.469], ["O", 0.2621, 0.284, 0.832], ["Hf", 0.2614, 0.8212, 0.7942], ["O", 0.5618, 0.1162, 0.9155], ["O", 0.2625, 0.1799, 0.5909], ["Pr", 0.3979, 0.6045, 0.0701], ["Pr", 0.3527, 0.306, 0.3337], ["Hf", 0.9177, 0.336, 0.6935], ["Pr", 0.3944, 0.9847, 0.9949], ["O", 0.111, 0.7344, 0.3627], ["O", 0.1964, 0.6542, 0.1581], ["O", 0.1858, 0.1798, 0.2956], ["O", 0.2498, 0.911, 0.3924], ["O", 0.3904, 0.7704, 0.906], ["O", 0.2134, 0.926, 0.6254], ["O", 0.2772, 0.9807, 0.176], ["O", 0.5717, 0.1581, 0.6542], ["O", 0.707, 0.2003, 0.1309], ["O", 0.8664, 0.494, 0.7549], ["Pr", 0.977, 0.3552, 0.3898], ["Hf", 0.6734, 0.0392, 0.0485], ["O", 0.0411, 0.7388, 0.6241], ["O", 0.8771, 0.7259, 0.2323], ["Pr", 0.9202, 0.9344, 0.2872], ["O", 0.8015, 0.0785, 0.9299], ["O", 0.3922, 0.7836, 0.2174], ["O", 0.0497, 0.3657, 0.5888], ["O", 0.6388, 0.5514, 0.7394], ["O", 0.6407, 0.5662, 0.5107], ["O", 0.097, 0.2864, 0.0664], ["O", 0.6117, 0.8832, 0.978], ["O", 0.1453, 0.497, 0.784], ["O", 0.7665, 0.425, 0.023], ["O", 0.9942, 0.0775, 0.135], ["O", 0.4811, 0.8739, 0.4386], ["O", 0.9909, 0.153, 0.6371], ["O", 0.5338, 0.3948, 0.0317], ["O", 0.0427, 0.5265, 0.005], ["O", 0.9628, 0.949, 0.5056], ["O", 0.7323, 0.0016, 0.431], ["Hf", 0.4185, 0.959, 0.3], ["Hf", 0.1423, 0.3984, 0.9283], ["O", 0.6176, 0.5637, 0.2139], ["O", 0.1646, 0.0393, 0.9656], ["O", 0.8169, 0.7386, 0.7526], ["O", 0.6536, 0.7588, 0.3363], ["Hf", 0.8551, 0.1025, 0.5413], ["O", 0.8712, 0.5019, 0.5214], ["Hf", 0.6563, 0.8539, 0.4845], ["Hf", 0.4041, 0.3026, 0.942], ["Pr", 0.6478, 0.1569, 0.3204], ["Hf", 0.7773, 0.6, 0.6356], ["O", 0.7825, 0.0095, 0.68], ["O", 0.353, 0.5112, 0.2575], ["O", 0.0171, 0.5304, 0.2656], ["O", 0.3053, 0.4407, 0.9936], ["Hf", 0.1911, 0.564, 0.3233], ["O", 0.1356, 0.7792, 0.9022], ["O", 0.1827, 0.4112, 0.4063], ["Pr", 0.0036, 0.6389, 0.8293], ["Pr", 0.9788, 0.9269, 0.9751], ["O", 0.5729, 0.866, 0.6435]]}, "structure_after_r2scan": {"lattice_angstrom": [[11.299, 0.227, 0.418], [0.227, 11.274, -0.27], [0.418, -0.27, 11.486]], "sites_fractional": [["Pr", 0.1436, 0.0987, 0.7785], ["Pr", 0.5964, 0.7533, 0.8124], ["O", 0.2813, 0.7009, 0.6613], ["Hf", 0.6823, 0.1332, 0.7922], ["Hf", 0.6632, 0.3926, 0.1771], ["O", 0.3491, 0.981, 0.8073], ["Pr", 0.2396, 0.3923, 0.6023], ["Hf", 0.6518, 0.4507, 0.9018], ["O", 0.7561, 0.2888, 0.8139], ["O", 0.0157, 0.2799, 0.8414], ["Pr", 0.7076, 0.7403, 0.1079], ["O", 0.4319, 0.4216, 0.5332], ["O", 0.3943, 0.1389, 0.3659], ["Hf", 0.1908, 0.7798, 0.5336], ["O", 0.9924, 0.9382, 0.7824], ["O", 0.5274, 0.0261, 0.1811], ["O", 0.7969, 0.7558, 0.5312], ["Pr", 0.889, 0.2506, 0.0175], ["O", 0.9411, 0.141, 0.392], ["O", 0.8098, 0.3885, 0.2658], ["Hf", 0.911, 0.8614, 0.6559], ["Pr", 0.5941, 0.3753, 0.6254], ["O", 0.8994, 0.7243, 0.0022], ["O", 0.5465, 0.3418, 0.3085], ["O", 0.7753, 0.9397, 0.1407], ["O", 0.7951, 0.2707, 0.5781], ["O", 0.2973, 0.6524, 0.437], ["O", 0.335, 0.1951, 0.0802], ["Hf", 0.0164, 0.6591, 0.1265], ["O", 0.0597, 0.8445, 0.1514], ["Pr", 0.4184, 0.0385, 0.6221], ["O", 0.603, 0.6181, 0.9706], ["Hf", 0.1462, 0.1361, 0.1231], ["O", 0.5206, 0.3642, 0.8214], ["Hf", 0.2086, 0.8262, 0.2348], ["Pr", 0.4909, 0.568, 0.4002], ["Pr", 0.8, 0.5928, 0.3513], ["Pr", 0.1357, 0.0991, 0.4731], ["O", 0.2755, 0.2578, 0.8494], ["Hf", 0.2719, 0.8143, 0.7931], ["O", 0.5497, 0.1258, 0.9262], ["O", 0.257, 0.178, 0.6096], ["Pr", 0.4042, 0.6027, 0.0669], ["Pr", 0.3395, 0.3048, 0.2659], ["Hf", 0.93, 0.3171, 0.6917], ["Pr", 0.3919, 0.9755, 0.0027], ["O", 0.1126, 0.7454, 0.3652], ["O", 0.2026, 0.6599, 0.1535], ["O", 0.1545, 0.2034, 0.2917], ["O", 0.2529, 0.9152, 0.3975], ["O", 0.3944, 0.7644, 0.904], ["O", 0.2183, 0.9277, 0.6365], ["O", 0.258, 0.9937, 0.1839], ["O", 0.5748, 0.1602, 0.6617], ["O", 0.6976, 0.1985, 0.1446], ["O", 0.8888, 0.4893, 0.7331], ["Pr", 0.9892, 0.3513, 0.3683], ["Hf", 0.6687, 0.0408, 0.053], ["O", 0.0419, 0.7325, 0.6234], ["O", 0.8688, 0.7324, 0.2302], ["Pr", 0.9109, 0.9453, 0.287], ["O", 0.796, 0.077, 0.9279], ["O", 0.3916, 0.8052, 0.1943], ["O", 0.0522, 0.3244, 0.5601], ["O", 0.6566, 0.5437, 0.7475], ["O", 0.6643, 0.5414, 0.5178], ["O", 0.0862, 0.2897, 0.0618], ["O", 0.6083, 0.8854, 0.9775], ["O", 0.1501, 0.4764, 0.7741], ["O", 0.7689, 0.4214, 0.023], ["O", 0.9758, 0.0859, 0.1356], ["O", 0.5119, 0.9623, 0.4342], ["O", 0.9805, 0.1351, 0.6465], ["O", 0.5334, 0.3953, 0.0445], ["O", 0.0491, 0.5327, 0.996], ["O", 0.9691, 0.9441, 0.5049], ["O", 0.7404, 0.0051, 0.4268], ["Hf", 0.4057, 0.9663, 0.3034], ["Hf", 0.1505, 0.3916, 0.9232], ["O", 0.6309, 0.5656, 0.2171], ["O", 0.1612, 0.0321, 0.9706], ["O", 0.8175, 0.7358, 0.7515], ["O", 0.6193, 0.7405, 0.3742], ["Hf", 0.8494, 0.0999, 0.5389], ["O", 0.904, 0.5151, 0.4962], ["Hf", 0.6512, 0.8572, 0.4937], ["Hf", 0.4121, 0.2913, 0.9464], ["Pr", 0.6085, 0.1465, 0.3334], ["Hf", 0.7966, 0.5925, 0.6237], ["O", 0.7696, 0.0028, 0.6779], ["O", 0.3581, 0.5139, 0.2449], ["O", 0.0257, 0.5386, 0.2559], ["O", 0.305, 0.4394, 0.9927], ["Hf", 0.1944, 0.574, 0.3187], ["O", 0.1347, 0.7786, 0.8943], ["O", 0.1929, 0.4207, 0.3959], ["Pr", 0.0079, 0.6355, 0.8216], ["Pr", 0.9744, 0.923, 0.9802], ["O", 0.5496, 0.8512, 0.6413]]}, "run_times": ["r²SCAN and HSE06 on the channel's crystal in our DFT code (4 atoms): 11 s on 16 vCPUs (Intel Xeon).", "melt, quench and vibrations of the glass with PET-MAD, 6 runs (99 atoms): 1,685 to 2,152 s each on 4 vCPUs (AMD EPYC).", "r²SCAN relaxation of the glass in our DFT code, 6 runs (99 atoms): 180 to 931 s each on 16 vCPUs (AMD EPYC, Intel Xeon).", "levels of the glass in our DFT code, once with HSE06 and twice with dielectric-dependent PBE0, 6 runs (99 atoms): 366 to 1,686 s each on 16 vCPUs (AMD EPYC, Intel Xeon).", "melt and quench of the insulator on the channel with PET-MAD, 10 runs (276 atoms): 1,252 to 3,711 s each on 16 vCPUs (AMD EPYC).", "r²SCAN relaxation of the stack in our DFT code, 10 runs (366 atoms): 561 to 1,647 s each on 16 vCPUs (AMD EPYC, Intel Xeon)."]}